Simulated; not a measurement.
{"formula": "Y2IrO6", "space_group": "P2_1/c", "property": "a calculation that gave no result", "of": {"calculation": "magnetocrystalline anisotropy", "settings": {"functional": "r2SCAN", "self-consistent": false}}, "method": {"name": "magnetocrystalline anisotropy, for the crystal as relaxed in r²SCAN", "program": "dft"}, "notes": ["The remaining notes are on the crystal's structure and ground state.", "The magnetic orders were compared without spin–orbit coupling, which is strong on Ir, and can change which is lowest.", "r²SCAN can choose the wrong magnetic order, or give one to a crystal that really has none."], "caution": "The crystal's structure or ground state is in some doubt; see the notes after the results.", "structure": {"cell": {"a": 5.304, "b": 5.824, "c": 8.869, "beta": 121.13}, "sites": [["Y", "4e", 0.2963, 0.0884, 0.7573], ["Ir", "2a", 0, 0, 0], ["O", "4e", 0.0809, 0.0678, 0.2321], ["O", "4e", 0.2326, 0.7229, 0.0841], ["O", "4e", 0.3506, 0.1664, 0.0524]], "relaxed_in": "r²SCAN", "starting_structure": "a calculated one from the Alexandria database"}, "ground_state": {"method": "r²SCAN", "program": "dft", "energy_above_hull_meV_per_atom": 38, "magnetic_order": "antiferromagnetic"}, "notes_on_the_results": {"notes": ["The anisotropy is not settled, since spin–orbit coupling cants the spins or mixes the levels too strongly for second variation to hold. Second variation gives K = 0.391 MJ/m³, which isn't given as a value. Spin–orbit coupling is added to the collinear state by second variation. In r²SCAN the spin moments within atomic spheres are Ir ±1.13, O1 ±0.17, O2 ±0.18, O3 ±0.17 μB. Without spin–orbit coupling, and on a rough k-mesh, the gap is about 0.7 eV. The finest k-mesh has 480 points, with 133 empty bands and a smearing of 0.05 eV.", "The remaining notes are on the crystal's structure and ground state.", "Without a U, the gap in r²SCAN of a compound with moments on an open d shell can be several times too narrow."]}, "run_times": {"this_calculation": ["r²SCAN single point with force-theorem magnetic anisotropy, 2 runs (18 atoms, 60 k-points, spin-polarised): 31 s and 1.9 min (480-point k-mesh for the non-self-consistent bands) on 16 vCPUs (AMD EPYC).", "pymatgen, Ewald sums of magnetic dipoles: 1 s on 4 vCPUs (AMD EPYC).", "Together these used 39 vCPU-minutes."]}}